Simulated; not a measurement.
{"formula": "Sr2MgSi2O7", "space_group": "P-42_1m", "property": "an insulator's quasiparticle gap, as photoemission measures it", "method": {"name": "a repeat of G₀W₀, starting from the crystal as relaxed in r²SCAN", "program": "VASP 6.6.1", "settings": {"start": "r²SCAN"}, "as_run": ["G₀W₀ was repeated only on a coarser k-mesh and with the smaller bases, with no estimate of the repeat's own error. The corrections for finer meshes and for the largest basis are our DFT code's in both results, and are unchecked."], "by_quantity": ["band gap, least direct gap: G₀W₀ from r²SCAN"], "the_first_calculation_in_general": "One step of many-body perturbation theory corrects a starting functional's band edges for screened exchange and correlation. Excitons, phonons and spin–orbit coupling, which usually lower absorption edges, are left out. Started from r²SCAN it averaged 0.1 eV above 24 simple solids' measured gaps, and started from HSE06 0.3, scattering by 0.2. From r²SCAN, shallow filled d levels left gaps too narrow, by 1.4 eV in CuCl and 0.5 in ZnO, probably partly because our basis is incomplete. Our DFT code calculates the quasiparticle levels. Our own scripts extrapolate them in plane waves and k-points, interpolate the corrections onto the crystal's denser bands, and for heavy atoms may estimate spin–orbit coupling from its effect in r²SCAN.", "caveats": ["Those differ slightly, which adds to the error of any difference between the runs, and can by itself fail a check."]}, "notes": ["VASP repeated G₀W₀ from r²SCAN on the ground state's structure, with its own PAW files, on 2 k-points. VASP also repeated the runs that extrapolate the basis, up to a cutoff of 165 eV in the screening, on a coarse mesh. The corrections for finer meshes and higher cutoffs are our DFT code's."], "caution": "Some of these results are doubtful; see the notes after them.", "structure": {"cell": {"a": 8.013, "c": 5.163}, "sites": [["Sr", "4e", 0.1653, 0.6653, 0.492], ["Mg", "2a", 0, 0, 0], ["Si", "4e", 0.3613, 0.8613, 0.0561], ["O", "2c", 0, 0.5, 0.8369], ["O", "4e", 0.3601, 0.8601, 0.7454], ["O", "8f", 0.0794, 0.1899, 0.8019]], "relaxed_in": "r²SCAN", "starting_structure": "a measured one from the Crystallography Open Database"}, "values": {"band_gap_by_G₀W₀_from_r²SCAN_in_eV": 7.72, "least_direct_gap_by_G₀W₀_from_r²SCAN_in_eV": 8.06, "excess_of_the_least_direct_gap_over_the_band_gap_by_G₀W₀_from_r²SCAN_in_eV": 0.34}, "notes_on_the_results": {"notes": ["Band gap by G₀W₀: 7.72 eV with VASP's runs in place of those of our DFT code, against 7.73 from our DFT code alone. The least direct gap is 8.06 eV, against 8.06.", "G₀W₀ was repeated only on a coarser k-mesh and with the smaller bases, with no estimate of the repeat's own error. The corrections for finer meshes and for the largest basis are our DFT code's in both results, and are unchecked."]}, "run_times": {"this_calculation": ["VASP, G₀W₀@r²SCAN quasiparticle energies with their ground state, 2 runs (24 atoms, 2 k-points): 5.4 min (896 bands, 105 eV screening cutoff) and 6.8 min (832 bands, 100 eV screening cutoff) on 16 vCPUs.", "VASP, G₀W₀@r²SCAN quasiparticle energies with their ground state (24 atoms, 2 k-points, 1,680 bands, 165 eV screening cutoff): 6.7 min on 60 vCPUs (Intel Xeon).", "Together these used 10 vCPU-hours."]}}